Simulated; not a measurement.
{"formula": "K2Te", "space_group": "Fm-3m", "property": "formation and cohesive energy", "units": {"formation energy": "eV per atom", "cohesive energy": "eV per atom"}, "notes": ["The measured volume is a single paper's, mostly at room temperature, and other papers' can differ from it by 1 or 2%.", "These energies are for 0 K, without zero-point motion, and without spin–orbit coupling unless their method names it.", "The starting structure is a measured one from the Crystallography Open Database, with 3 atoms in the primitive cell.", "A method without structure_from relaxed the crystal itself. Its time sums all of its runs on this crystal, with any search of magnetic orders. A method with structure_from starts from that ground state, whose runs its time leaves out, and so does one with relaxed_again_from, which then relaxes the crystal by its own method. Runs on elements and free atoms, which many crystals share, are mostly left out too. Machines differ, so like runs' times can differ severalfold. K-points are counted before symmetry."], "calculated": {"the local density approximation": [{"method": "LDA", "program": "our DFT code", "notes": ["Its PAW files were made for PBE, and in tests two programs' LDA formation energies typically differed by 0.01 eV per atom, and by 0.02 in oxides."], "values": {"formation energy": -1.044}, "volume_above_measured_percent": -8.1, "vCPU_hours": 0.014, "longest_run": "Our DFT code, LDA single point (3 atoms, 4×4×4 k-mesh, spin-polarised): 3 s on 4 vCPUs (AMD EPYC)"}], "GGAs": [{"method": "AM05", "program": "VASP 6.6.1", "values": {"formation energy": -0.994}, "volume_above_measured_percent": 1.0}, {"method": "BLYP", "program": "our DFT code", "values": {"formation energy": -1.172}, "volume_above_measured_percent": 7.7, "vCPU_hours": 0.017, "longest_run": "Our DFT code, BLYP relaxation (3 atoms, 7×7×7 k-mesh, 2 steps): 4 s on 4 vCPUs (Intel Xeon)"}, {"method": "PBE", "program": "VASP 6.6.1", "values": {"formation energy": -1.037}, "volume_above_measured_percent": 2.9}, {"method": "PBE", "program": "our DFT code", "values": {"formation energy": -1.036}, "volume_above_measured_percent": 3.0, "vCPU_hours": 0.016, "longest_run": "Our DFT code, PBE single point (3 atoms, 4×4×4 k-mesh, spin-polarised): 3 s on 4 vCPUs (AMD EPYC)"}, {"method": "PBEsol", "program": "our DFT code", "values": {"formation energy": -1.003}, "volume_above_measured_percent": -2.2, "vCPU_hours": 0.017, "longest_run": "Our DFT code, PBEsol single point (3 atoms, 4×4×4 k-mesh, spin-polarised): 3 s on 4 vCPUs (AMD EPYC)"}, {"method": "PBEsol", "program": "VASP 6.6.1", "values": {"formation energy": -1.003}, "volume_above_measured_percent": -2.2}, {"method": "revPBE", "program": "our DFT code", "values": {"formation energy": -1.043}, "volume_above_measured_percent": 8.7, "vCPU_hours": 0.017, "longest_run": "Our DFT code, revPBE single point (3 atoms, 4×4×4 k-mesh, spin-polarised): 3 s on 4 vCPUs (AMD EPYC)"}, {"method": "RPBE", "program": "our DFT code", "values": {"formation energy": -1.037}, "volume_above_measured_percent": 9.8, "vCPU_hours": 0.017, "longest_run": "Our DFT code, RPBE single point (3 atoms, 4×4×4 k-mesh, spin-polarised): 3 s on 4 vCPUs (AMD EPYC)"}], "GGAs with dispersion forces": [{"method": "BEEF-vdW", "program": "VASP 6.6.1", "values": {"formation energy": -1.064}, "volume_above_measured_percent": 5.8}, {"method": "optB86b-vdW", "program": "VASP 6.6.1", "values": {"formation energy": -1.056}, "volume_above_measured_percent": -1.5}, {"method": "optB88-vdW", "program": "VASP 6.6.1", "values": {"formation energy": -1.113}, "volume_above_measured_percent": -1.3}, {"method": "PBE+D3", "program": "our DFT code", "values": {"formation energy": -1.023}, "volume_above_measured_percent": -2.6, "vCPU_hours": 0.017, "longest_run": "Our DFT code, PBE+D3 relaxation (3 atoms, 4×4×4 k-mesh, 5 steps): 3 s on 4 vCPUs (AMD EPYC)"}, {"method": "rev-vdW-DF2", "program": "VASP 6.6.1", "values": {"formation energy": -1.043}, "volume_above_measured_percent": -0.9}, {"method": "revPBE+D3", "program": "our DFT code", "values": {"formation energy": -1.002}, "volume_above_measured_percent": -1.9, "vCPU_hours": 0.019, "longest_run": "Our DFT code, revPBE+D3 single point with band energies (3 atoms, 4×4×4 k-mesh, bands at 33 k-points): 4 s on 4 vCPUs (Intel Xeon)"}, {"method": "rVV10", "program": "VASP 6.6.1", "values": {"formation energy": -1.056}, "volume_above_measured_percent": -0.3}, {"method": "vdW-DF-cx", "program": "VASP 6.6.1", "values": {"formation energy": -1.025}, "volume_above_measured_percent": -0.4}, {"method": "vdW-DF2", "program": "VASP 6.6.1", "values": {"formation energy": -1.168}, "volume_above_measured_percent": 4.7}, {"method": "vdW-DF3-opt2", "program": "VASP 6.6.1", "values": {"formation energy": -1.039}, "volume_above_measured_percent": -2.1}], "meta-GGAs": [{"method": "LAK", "program": "VASP 6.6.1", "values": {"formation energy": -1.184}, "volume_above_measured_percent": 1.0}, {"method": "MS2", "program": "VASP 6.6.1", "values": {"formation energy": -1.085}, "volume_above_measured_percent": 0.3}, {"method": "revTPSS", "program": "VASP 6.6.1", "notes": ["In our tests this functional took one or more elements, which it isn't run on, to energies that seem too low by over 0.1 eV per atom. A compound could do the same."], "values": {"formation energy": -1.079}, "volume_above_measured_percent": 3.0}, {"method": "r²SCAN", "program": "our DFT code", "values": {"formation energy": -1.227, "cohesive energy": 2.55}, "volume_above_measured_percent": 1.1, "vCPU_hours": 0.029, "longest_run": "Our DFT code, r²SCAN relaxation (3 atoms, 7×7×7 k-mesh, 2 steps): 6 s on 4 vCPUs (Intel Xeon Platinum 8488C)"}, {"method": "r²SCAN", "program": "VASP 6.6.1", "values": {"formation energy": -1.229, "cohesive energy": 2.55}, "volume_above_measured_percent": 1.0}, {"method": "r²SCAN", "program": "ABINIT 10.8.3", "values": {"formation energy": -1.225}, "volume_above_measured_percent": 1.4}, {"method": "r²SCAN+D3", "program": "our DFT code", "values": {"formation energy": -1.232}, "volume_above_measured_percent": -1.6, "vCPU_hours": 0.02, "longest_run": "Our DFT code, r²SCAN+D3 single point (3 atoms, 4×4×4 k-mesh, spin-polarised): 4 s on 4 vCPUs (AMD EPYC)"}, {"method": "r²SCAN+D4", "program": "our DFT code", "values": {"formation energy": -1.202}, "volume_above_measured_percent": 0.0, "vCPU_hours": 0.017, "longest_run": "Our DFT code, r²SCAN+D4 single point (3 atoms, 4×4×4 k-mesh, spin-polarised): 3 s on 4 vCPUs (AMD EPYC)"}, {"method": "r²SCAN+rVV10", "program": "our DFT code", "values": {"formation energy": -1.205, "cohesive energy": 2.65}, "volume_above_measured_percent": -1.2, "vCPU_hours": 0.023, "longest_run": "Our DFT code, r²SCAN+rVV10 relaxation (3 atoms, 4×4×4 k-mesh, 4 steps): 4 s on 4 vCPUs (AMD EPYC)"}, {"method": "r²SCAN-L", "program": "VASP 6.6.1", "notes": ["In our tests this functional took one or more elements, which it isn't run on, to energies that seem too low by over 0.1 eV per atom. A compound could do the same."], "values": {"formation energy": -1.176}, "volume_above_measured_percent": -0.9}, {"method": "SCAN", "program": "VASP 6.6.1", "values": {"formation energy": -1.183}, "volume_above_measured_percent": -0.1}, {"method": "r²SCAN+rVV10, corrected for spin–orbit coupling", "program": "our DFT code", "structure_from": "r²SCAN+rVV10", "spin_orbit_shift_from": {"formation energy": "r²SCAN+rVV10+SOC in our DFT code"}, "values": {"formation energy": -1.2}, "vCPU_hours": 0.018, "longest_run": "Our DFT code, r²SCAN+rVV10+SOC single point with band energies (3 atoms, 4×4×4 k-mesh, bands at 9 k-points): 4 s on 4 vCPUs (AMD EPYC)"}, {"method": "r²SCAN, corrected for spin–orbit coupling", "program": "our DFT code", "structure_from": "r²SCAN", "spin_orbit_shift_from": {"formation energy": "r²SCAN+SOC in our DFT code"}, "values": {"formation energy": -1.221}, "vCPU_hours": 0.041, "longest_run": "Our DFT code, r²SCAN+SOC single point with band energies (3 atoms, 4×4×4 k-mesh, with a search for the band edges over many further k-points): 8 s on 16 vCPUs (Intel Xeon)"}], "hybrid functionals": [{"method": "B3LYP", "program": "our DFT code", "values": {"formation energy": -1.271}, "volume_above_measured_percent": 4.9, "vCPU_hours": 0.096, "longest_run": "Our DFT code, B3LYP relaxation (3 atoms, 4×4×4 k-mesh, 4 steps): 11 s on 16 vCPUs (AMD EPYC)"}, {"method": "HSE06", "program": "our DFT code", "values": {"formation energy": -1.146}, "volume_above_measured_percent": 1.5, "vCPU_hours": 0.14, "longest_run": "Our DFT code, HSE06 relaxation (3 atoms, 4×4×4 k-mesh, 4 steps): 13 s on 16 vCPUs (AMD EPYC)"}, {"method": "HSE06", "program": "VASP 6.6.1", "values": {"formation energy": -1.146}, "volume_above_measured_percent": 1.1}, {"method": "HSE06+D3", "program": "our DFT code", "values": {"formation energy": -1.154}, "volume_above_measured_percent": -6.7, "vCPU_hours": 0.11, "longest_run": "Our DFT code, HSE06+D3 relaxation (3 atoms, 4×4×4 k-mesh, 4 steps): 12 s on 16 vCPUs (Intel Xeon)"}, {"method": "HSEsol", "program": "our DFT code", "values": {"formation energy": -1.134}, "volume_above_measured_percent": -2.2, "vCPU_hours": 0.42, "longest_run": "Our DFT code, HSEsol relaxation (3 atoms, 4×4×4 k-mesh, 4 steps): 83 s on 16 vCPUs (AMD EPYC)"}, {"method": "PBE0", "program": "our DFT code", "values": {"formation energy": -1.165}, "volume_above_measured_percent": 1.3, "vCPU_hours": 0.1, "longest_run": "Our DFT code, PBE0 relaxation (3 atoms, 4×4×4 k-mesh, 3 steps): 10 s on 16 vCPUs (AMD EPYC)"}, {"method": "r²SCAN0", "program": "our DFT code", "values": {"formation energy": -1.283}, "volume_above_measured_percent": 0.4, "vCPU_hours": 0.1, "longest_run": "Our DFT code, r²SCAN0 relaxation (3 atoms, 4×4×4 k-mesh, 4 steps): 10 s on 16 vCPUs (AMD EPYC)"}, {"method": "r²SCANh", "program": "our DFT code", "values": {"formation energy": -1.251}, "volume_above_measured_percent": 1.0, "vCPU_hours": 0.099, "longest_run": "Our DFT code, r²SCANh relaxation (3 atoms, 4×4×4 k-mesh, 3 steps): 11 s on 16 vCPUs (AMD EPYC)"}, {"method": "HSE06, corrected for spin–orbit coupling", "program": "our DFT code", "structure_from": "HSE06", "spin_orbit_shift_from": {"formation energy": "r²SCAN+SOC in our DFT code"}, "values": {"formation energy": -1.14}, "vCPU_hours": 0.081, "longest_run": "Our DFT code, HSE06+SOC single point with band energies (3 atoms, 3×3×3 k-mesh, bands at 1 k-point): 14 s on 16 vCPUs (AMD EPYC)"}]}, "without_a_value": [{"methods": ["OFR2 in VASP"], "why": "Our set-up doesn't run it."}]}